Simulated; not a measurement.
{"property": "binding of a point defect to a dislocation", "host": "GaP", "host_structure": "zinc-blende", "dislocation": "90° Shockley partial", "burgers_vector": "1/6⟨112⟩, 2.23 Å long", "line": "⟨110⟩", "glide_plane": "{111}", "core": "Ga core", "form": "glide set, with the double-period reconstruction", "defect": "interstitial Ni", "series": ["Interstitials at the 90° Shockley partial (Ga core; double period) in GaP, by defect", "Interstitial Ni at the dislocations of GaP, by dislocation"], "definition": "The defect's energy in the perfect crystal less that at its best place found at the core, each over the same cell without it, so that a positive value means attraction. The defect is defined by the atoms added and removed, and may take any shape. The main value has the Fermi level at the middle of each method's own gap, and on each side the charge that HSE06 makes stable there, among those found. The cores' own bands keep their filling.", "cell": "A periodic cell of 576 atoms, 15.4 Å long along the line, has two straight dislocations of opposite sign, joined by a ribbon of intrinsic stacking fault. Each lies 19 Å from the nearest other, and the cell was strained to cancel its mean stress, except along the line. The two cores are chemically unlike, and can carry opposite charges, which shifts each one's electrostatic potential. One dislocation takes the defect.", "method": "Plane-wave PAW DFT in our DFT code, at 0 K, with no vibrations or spin–orbit coupling. Every run has a cutoff of 330 eV (the middle of its fade, and below the program's default for many elements) and Gaussian smearing of 0.01 eV. r²SCAN relaxed the structures, at its own lattice. The values in HSE06 and a dielectric-dependent r²SCAN hybrid (10.7% exact exchange, which is 1/ε∞ in r²SCAN) are single points on those. Each supercell's energy follows our DFT code's search for lower electronic states, magnetic ones included. The reference is a perfect supercell of 576 atoms with the same length along the line. Forces are under 0.02 eV/Å, at the k-point (¼, ¼, ¼). Charged cells have Kumagai and Oba's correction, with r²SCAN's static permittivity (a mean of 11.4), and the two cells are aligned by the potential at the atoms farthest from the cores. A charge counts only where our own test finds its carriers bound to the defect, and not spread through the cell or along a core. A carrier that only a hybrid's own relaxation would trap is missed.", "search": "At the core the learned potential PET-OMat made 96 relaxations, from unlike hollows and other places and from random leaps. At each charge of the main search another learned potential relaxed 76 starts. In 224 more in all, the interstitial had changed places with a near atom. DFT relaxed 19 structures: the lowest of those, and at other charges its own lowest and some with a bond opened. The perfect crystal was searched likewise, with 13 in DFT.", "known_errors": "This kind of calculation missed its small check against measurements. In Si, r²SCAN binds neutral O 44% and neutral B 90% more strongly than measured, and neutral Au 53% more weakly, though measurements average over sites. A weaker check of sites, mostly against images of nitride alloys, passed with 9 of 10: in eight cases in GaN, AlN and diamond (four from one experiment) r²SCAN puts the solute on the observed side of the core, as its size alone would, and in GaN it picks the dislocation that gathers more Al, but not the one that gathers more Mg. Binding energies in other hosts, and the charge levels, are unchecked. In 15 repeats, a cell with 1.8 times the atoms changed r²SCAN's binding by 0.025 eV (3%) on average, and by up to 0.08 eV (20%) for a charged dopant in GaAs. In 5, a longer line changed it by 0.016 eV (1%) on average. In 29 random cases, two searches from different seeds, one twice as wide and neither with exchanges of atoms, gave main values within 0.05 eV in 25. For a vacancy and an interstitial in SiC they differed by 0.6 and 0.7 eV (19 and 66%). In 6 cases the energy at some charge differed by over 0.1 eV, so the other charges and the levels are less sure. On 67 bindings in 14 semiconductors, r²SCAN in VASP differed by 0.024 eV (2%) on average, and at most by 0.18 eV (43%), for Cu in InP. That leaves out five in which VASP ended in another spin state, and those in which it gave no value. In 58 tests of r²SCAN, PBEsol and RPBE on small cells, these settings gave forces within 0.5% of those at 600 eV with the default cores.", "doubts": ["A charged defect's binding here includes the electrostatic potential of a charged line, which depends on the distance to the other core, and in a real crystal on its screening."], "charge": {"at_the_core": 1, "in_the_perfect_crystal": 0}, "binding_energy_eV": {"r²SCAN": 0.66, "HSE06": 0.89, "dielectric-dependent r²SCAN hybrid": 0.8}, "agreement": "All find attraction. They span 0.23 eV, or 29% of their mean size.", "by_charge": {"+3": {"r²SCAN at the core": "3 P + 3 Ga at 2.26–2.56 Å, 1.0 μB, but not stable while the clean core is neutral, so the core itself may hold these carriers", "r²SCAN in the perfect crystal": "not calculated"}, "+2": {"r²SCAN at the core": "3 P + 3 Ga at 2.25–2.56 Å, 0.0 μB", "r²SCAN in the perfect crystal": "leaves holes in a band"}, "+1": {"r²SCAN at the core": "2 P + 4 Ga at 2.21–2.66 Å, 1.0 μB", "r²SCAN in the perfect crystal": "3 P + 3 Ga at 2.24–2.48 Å, 1.0 μB", "binding_eV": {"r²SCAN": 1.37, "HSE06": 1.31}}, "0": {"r²SCAN at the core": "2 P + 3 Ga at 2.23–2.41 Å, 0.0 μB", "r²SCAN in the perfect crystal": "3 P + 3 Ga at 2.26–2.43 Å, 0.0 μB", "binding_eV": {"r²SCAN": 0.58, "HSE06": 0.53}}, "−1": {"r²SCAN at the core": "not calculated", "r²SCAN in the perfect crystal": "3 P + 1 Ga at 2.17–2.28 Å, 1.0 μB, and metastable, as freeing carriers to a band gains 0.97 eV"}, "−2": {"r²SCAN at the core": "changes the other dislocation's bonds, probably by passing carriers to it", "r²SCAN in the perfect crystal": "3 P + 1 Ga at 2.14–2.24 Å, 0.0 μB, and metastable, as freeing carriers to a band gains 0.79 eV"}}, "charge_levels": {"about": "Transitions between the charges that count, in eV above the perfect crystal's valence edge, so with no shallow, hydrogen-like ones. HSE06 has only the charges that r²SCAN makes stable in or near its gap, at the core or in the crystal. The core's are given only within the window in which the clean core stays neutral, as judged by the clean array's bands and by opening a bond to trap two carriers.", "r²SCAN": {"crystal's_gap": 1.85, "in_the_perfect_crystal": {"+1/0": 0.22}, "window": [0.45, 1.27], "at_the_core": {"+2/+1": 0.69, "+1/0": 1.01}, "binding_eV_with_the_Fermi_level_at_the_window's_ends": [1.38, 0.58]}, "HSE06": {"crystal's_gap": 2.23, "in_the_perfect_crystal": {"+1/0": 0.7}, "window": [0.75, 1.72], "at_the_core": {"+2/+1": 0.83, "+1/0": 1.48}, "binding_eV_with_the_Fermi_level_at_the_window's_ends": [1.34, 0.53]}}, "by_place": {"about": "r²SCAN's binding at each unlike place that it relaxed, with the charge 0 there and in the perfect crystal.", "columns": ["x from the core's middle (Å)", "y", "the clean site's volume (% over the crystal's)", "nearest atoms", "binding (eV)"], "rows": [[-1.3, -1.1, 4.2, "2 P + 3 Ga at 2.23–2.41 Å", 0.58], [0.5, 1.0, 1.1, "2 P + 3 Ga at 2.14–2.40 Å", 0.54], [0.2, -1.3, 3.9, "3 P + 3 Ga at 2.22–2.54 Å", 0.51], [-0.7, 1.2, 0.7, "2 P + 3 Ga at 2.15–2.41 Å", 0.5]]}, "structures_in_r²SCAN": {"about": "Of the main states. Atoms are given in Å from the guest, with z along the line, and at the core y normal to {111}. The crystal's nearest neighbours are 2.36 Å apart. An interstitial's clean site is the six nearest atoms of the clean cell. A Löwdin charge depends on its basis, and suits only a comparison of the two places.", "clean_core": {"period_ang": 7.71, "in_7.71_ang_of_line": {"rings_of_3_4_5_or_7_atoms": {"5": 4, "7": 8}, "atoms_without_their_four_usual_neighbours": {"Ga bonded to 1 Ga and 3 P": 4}}, "shortest_and_longest_bonds_ang": {"Ga–P": [2.31, 2.51], "Ga–Ga": [2.46, 2.46]}, "least_and_greatest_bond_angle_deg": [93, 137]}, "at_the_core": {"ang_from_the_core's_middle": 1.6, "side": "the extra half-plane's (compressed)", "clean_site's_Voronoi_volume_percent_over_the_crystal's": 0.7, "electron's_potential_energy_at_the_clean_site_over_the_far_atoms'_eV": 0.67, "nearest_atoms": "2 P + 4 Ga at 2.21–2.66 Å", "host_atoms_that_moved_over_0.3_bonds": 0, "Lowdin_charge_e": 0.62, "moment_added_to_the_cell_muB": 1.0, "guest's_Hirshfeld_moment_muB": 0.49, "charge_correction_eV": 0.07, "atoms": ["Ni 0.00 0.00 0.00", "P 1.49 -1.56 0.46", "P 0.71 1.69 -1.26", "Ga 0.30 -0.57 2.29", "Ga -2.13 -0.61 0.89", "Ga 1.37 -0.64 -1.95", "Ga -0.36 2.53 0.74", "P -2.55 1.72 0.75", "P 0.71 1.71 2.66", "P -3.16 -1.53 -1.06", "P -0.07 -1.58 -3.50", "Ga 3.71 -0.76 0.79", "Ga -2.26 -0.79 -3.08", "Ga 2.91 2.49 -1.17", "Ga 0.88 -3.86 0.69", "Ga -0.37 2.44 -3.20"]}, "in_the_perfect_crystal": {"nearest_atoms": "3 P + 3 Ga at 2.26–2.43 Å", "host_atoms_that_moved_over_0.3_bonds": 0, "Lowdin_charge_e": 0.52, "moment_added_to_the_cell_muB": 0.0, "relaxation_volume_from_the_cell's_pressure_ang3": 6.0, "atoms": ["Ni 0.00 0.00 0.00", "P -0.36 1.07 1.96", "P -0.36 1.07 -1.96", "P 0.77 -2.12 0.00", "Ga -0.40 -1.35 1.98", "Ga -1.55 1.87 0.00", "Ga -0.40 -1.35 -1.98", "P 2.96 1.05 0.00", "Ga 1.87 1.85 1.94", "Ga 1.87 1.85 -1.94", "Ga 2.99 -1.32 0.00", "P -2.62 -2.12 1.94", "P -2.62 -2.12 -1.94", "P -3.74 1.05 0.00", "Ga -3.71 -1.31 0.00"]}}, "run_times": ["r²SCAN relaxation of the host alone in the dipole's cell, with a search for lower electronic states, in our DFT code (576 atoms): 44 s on one H200.", "a search of a defect's sites and shapes, with the learned potential PET-OMat, 2 runs (576 atoms): 198 to 311 s each on 16 vCPUs (AMD EPYC).", "r²SCAN relaxation of the defect in the dipole's cell, with a search for lower electronic states, in our DFT code, 19 runs (577 atoms): 68 to 180 s each on one H100.", "relaxations with a learned potential, and not DFT, 16 runs (577 atoms): 7 to 27 s each on one shared H100.", "HSE06 single point of the defect in the dipole's cell, with a search for lower electronic states, in our DFT code, 4 runs (577 atoms): 131 to 263 s each on one H100.", "HSE06 single point of the host alone in the dipole's cell, with a search for lower electronic states, in our DFT code (576 atoms): 79 s on one H200.", "r²SCAN relaxation of carriers that the clean core traps, in the dipole's cell, with a search for lower electronic states, in our DFT code, 2 runs (576 atoms): 54 to 75 s each on one H200.", "HSE06 single point of carriers that the clean core traps, in the dipole's cell, with a search for lower electronic states, in our DFT code (576 atoms): 81 s on one H200.", "dielectric-dependent r²SCAN hybrid single point of the defect in the dipole's cell, with a search for lower electronic states, in our DFT code (577 atoms): 167 s on one H100.", "dielectric-dependent r²SCAN hybrid single point of the host alone in the dipole's cell, with a search for lower electronic states, in our DFT code (576 atoms): 105 s on one H200.", "r²SCAN relaxation of the host alone in the perfect supercell, with a search for lower electronic states, in our DFT code (576 atoms): 35 s on one H200.", "r²SCAN relaxation of the defect in the perfect supercell, with a search for lower electronic states, in our DFT code, 9 runs (577 atoms): 55 to 175 s each on one H200.", "r²SCAN relaxation of the defect in the perfect supercell, with a search for lower electronic states, in our DFT code, 4 runs (577 atoms): 59 to 118 s each on one H100.", "HSE06 single point of the defect in the perfect supercell, with a search for lower electronic states, in our DFT code, 2 runs (577 atoms): 114 to 336 s each on one H200.", "HSE06 single point of the host alone in the perfect supercell, with a search for lower electronic states, in our DFT code (576 atoms): 79 s on one H200.", "dielectric-dependent r²SCAN hybrid single point of the defect in the perfect supercell, with a search for lower electronic states, in our DFT code (577 atoms): 140 s on one H200.", "dielectric-dependent r²SCAN hybrid single point of the host alone in the perfect supercell, with a search for lower electronic states, in our DFT code (576 atoms): 112 s on one H200."]}